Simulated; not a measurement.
{"material": "amorphous In₅₀Sn₅₀ oxide", "nominal_atomic_percent": {"In": 18.18, "O": 63.64, "Sn": 18.18}, "how_its_cells_were_made": "The learned potential PET-MAD-S 1.6 cooled 6 melts of about 99 atoms (starting temperature 3500 to 3900 K) at 76 to 690 K/ps, with its pressure corrected to DFT's, to 45% of their starting temperature, and then to 300 K in a few ps. VASP, in r²SCAN+rVV10 without spin, then relaxed each glass's atoms and volume at 0 K. Springs kept the hot anions from pairing. So fast a quench leaves more disorder than a real glass has, and the composition may really crystallise or unmix.", "cell": "Number 5 of 6. One cell's values scatter about the glass's.", "atoms_in_the_cell": {"In": 18, "O": 63, "Sn": 18}, "structure": {"method": "A learned potential's quench, last relaxed in r²SCAN+rVV10 by our DFT code.", "cubic_cell_side_angstrom": 10.907, "positions_angstrom": {"In": [[2.7, 3.62, 4.33], [5.17, 1.66, 4.67], [10.03, 10.5, 2.67], [4.86, 9.78, 2.25], [7.93, 3.68, 6.54], [10.14, 2.61, 0.61], [6.8, 6.7, 7.71], [10.18, 2.7, 4.12], [10.39, 10.6, 5.73], [6.73, 0.82, 7.56], [9.86, 5.52, 9.28], [10.13, 5.53, 1.55], [4.5, 3.79, 1.44], [5.15, 6.63, 10.89], [2.64, 1.29, 7.21], [10.84, 8.35, 0.57], [2.27, 7.18, 9.06], [0.91, 0.08, 10.05]], "O": [[6.45, 2.33, 6.16], [3.99, 7.96, 8.41], [8.77, 10.75, 4.35], [3.28, 8.31, 2.76], [0.73, 6.94, 1.89], [2.67, 0.34, 9.06], [8.59, 8.06, 4.72], [9.07, 9.64, 10.07], [5.1, 4.04, 4.26], [3.75, 2.64, 10.71], [1.27, 2.8, 8.11], [8.29, 3.52, 4.45], [4.45, 2.28, 8.15], [3.78, 7.99, 5.43], [8.93, 8.77, 1.82], [6.58, 3.23, 1.91], [8.69, 4.08, 10.59], [6.31, 8.39, 6.62], [3.7, 0.04, 0.8], [10.4, 3.71, 2.33], [0.75, 6.07, 8.21], [7.99, 5.74, 6.22], [0.25, 4.39, 10.54], [9.87, 4.07, 7.63], [0.04, 0.05, 7.85], [0.57, 9.57, 4.21], [0.1, 5.82, 5.42], [5.82, 0.75, 2.97], [0.68, 10.23, 1.15], [0.88, 3.31, 5.23], [5.33, 10.59, 8.62], [6.41, 7.73, 1.33], [6.3, 6.36, 4.09], [3.13, 7.28, 0.08], [3.27, 10.8, 3.46], [3.36, 2.49, 2.71], [8.05, 2.26, 8.36], [6.52, 4.48, 8.18], [2.91, 4.6, 6.38], [6.35, 9.09, 3.65], [0.48, 1.19, 3.18], [3.34, 1.99, 5.46], [8.92, 1.19, 1.67], [9.81, 1.73, 6.07], [5.59, 4.63, 10.63], [10.14, 1.36, 9.89], [3.14, 4.99, 9.15], [2.81, 10.19, 6.35], [8.31, 5.81, 2.58], [6.49, 10.27, 0.75], [0.67, 8.76, 9.52], [10.61, 8.63, 6.57], [6.62, 7.51, 9.65], [9.5, 6.83, 10.9], [5.1, 5.83, 6.72], [6.3, 1.72, 10.51], [9.0, 7.23, 8.1], [5.66, 10.73, 5.87], [1.33, 1.9, 0.45], [4.69, 5.84, 1.95], [8.34, 10.23, 7.1], [2.46, 4.62, 1.18], [2.77, 5.7, 3.88]], "Sn": [[9.83, 9.16, 8.32], [2.73, 6.5, 1.95], [6.94, 4.52, 3.43], [2.22, 0.95, 2.07], [4.39, 4.25, 7.75], [2.51, 9.25, 4.46], [4.38, 0.89, 9.96], [2.09, 3.68, 10.36], [7.0, 3.49, 9.85], [7.53, 7.61, 3.02], [7.6, 8.71, 0.07], [9.59, 6.94, 6.06], [7.33, 9.63, 5.33], [10.16, 2.02, 8.04], [4.52, 9.26, 7.05], [6.98, 1.22, 1.49], [4.46, 6.15, 4.86], [0.92, 4.58, 6.8]]}}, "density": {"method": "The volume that VASP's r²SCAN+rVV10 gave after the learned potential's quench.", "known_error": "It was 4% from the measured density (root mean square) in 45 oxide glasses and dense films.", "g_per_cm3": 6.67}, "thermal_conductivity": {"method": "Calculated by the harmonic theory of Allen and Feldman, in r²SCAN+rVV10 without spin, by our plane-wave PAW DFT code. That relaxed the cell's atoms again at its volume, to 0.003 eV/Å, and found its force constants by perturbation theory, at 500 eV and Γ. They were interpolated to 4×4×4 wavevectors, with the long-ranged forces of the Born charges. A mode's diffusivity sums its couplings to the others by the heat flux, and we gave that sum's delta function a Gaussian's standard deviation of 1 meV, which is four spacings of the lower half of the modes. The modes have Bose–Einstein statistics, and the structure is frozen at every temperature. Anharmonicity, the long free paths of sound waves, any electrons' heat and a film's interfaces are left out.", "known_error": "It usually reads low, and it failed its check on films. For about 55 bulk oxide glasses at room temperature, it gave a median 0.8 of the measured value, and 0.65 to 1.1 for eight in ten. About a quarter of those were measured as diffusivities, which we multiplied by our own heat capacities. For 19 oxide and nitride films the median was 0.8 too, but that range was 0.5 to 1.6, and it predicted the changes between one laboratory's films no better than assuming none. In–Zn and In–Ga–Zn oxides read 0.45 to 0.75, and no oxide of Hf or Zr could be checked. Other temperatures are nearly unchecked, and the cold values can be much lower still, as Si₃N₄'s was at 100 K.", "cautions": ["Some of these results are doubtful; see the notes after them."], "at_300_k_w_per_m_k": 0.759, "along_x_y_and_z_at_300_k_w_per_m_k": [0.727, 0.74, 0.81], "by_temperature_w_per_m_k": {"100 K": 0.43, "150 K": 0.562, "200 K": 0.652, "250 K": 0.715, "300 K": 0.759, "400 K": 0.812, "500 K": 0.841, "600 K": 0.858}, "notes_on_the_results": {"cautions": ["In this cell, some interpolated modes away from Γ are imaginary, and are left out."]}}, "dielectric_response": {"method": "Perturbation theory in r²SCAN+rVV10 by our DFT code, on a shifted 2×2×2 mesh, with the ions' part from the harmonic modes at Γ. One soft mode can dominate that part in a cell.", "known_error": "These weren't themselves checked against measurements. In 356 oxide cells both constants were a median 2% above those of a method in VASP, whose static constant erred by about 25% against measured oxides. That one was 1.6 to 1.8 times too high for five of nine films with much La or Zr, and only 0.4 to 0.6 of the four highest measured constants, those of Nb₂O₅, SrTa₂O₆, LaLuO₃ and a bismuth borate.", "electronic_dielectric_constant": 4.4, "static_dielectric_constant": 15.5, "mean_born_charges_e": {"In": 3.32, "O": -2.11, "Sn": 4.05}}, "notes_on_the_results": {"remarks": ["2 of the 6 melts showed Bragg peaks at first, and ended amorphous only when cooled again, faster."]}, "run_times": ["r²SCAN+rVV10 relaxation, perturbation theory with a field and Allen–Feldman sums in our DFT code (99 atoms): 605 s on 16 vCPUs (AMD EPYC)."]}